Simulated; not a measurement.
{"material": "amorphous In₉₀Zn₁₀ oxide", "nominal_atomic_percent": {"In": 36.73, "O": 59.18, "Zn": 4.08}, "how_its_cells_were_made": "The learned potential PET-MAD-S 1.6 cooled 6 melts of about 98 atoms (starting temperature 3000 to 3600 K) at 71 to 600 K/ps, with its pressure corrected to DFT's, to 45% of their starting temperature, and then to 300 K in a few ps. VASP, in r²SCAN+rVV10 without spin, then relaxed each glass's atoms and volume at 0 K. Springs kept the hot anions from pairing. So fast a quench leaves more disorder than a real glass has, and the composition may really crystallise or unmix.", "cell": "Number 3 of 6. One cell's values scatter about the glass's.", "atoms_in_the_cell": {"In": 36, "O": 58, "Zn": 4}, "structure": {"method": "A learned potential's quench, last relaxed in r²SCAN+rVV10 by our DFT code.", "cubic_cell_side_angstrom": 11.078, "positions_angstrom": {"In": [[10.27, 4.11, 0.64], [3.68, 4.65, 3.58], [9.65, 0.55, 5.5], [6.63, 5.24, 5.75], [4.26, 3.59, 0.16], [4.27, 2.81, 8.12], [4.55, 10.58, 6.22], [6.77, 1.53, 11.02], [1.23, 1.48, 0.15], [0.42, 3.42, 3.62], [6.43, 1.88, 5.18], [9.42, 1.16, 2.14], [3.1, 9.5, 2.17], [10.4, 9.12, 7.54], [0.93, 7.12, 2.75], [3.97, 7.32, 5.38], [7.12, 0.35, 8.07], [1.15, 6.0, 6.17], [1.5, 4.2, 9.27], [4.81, 6.14, 8.41], [10.62, 6.77, 9.76], [1.38, 1.27, 7.3], [8.75, 9.84, 10.79], [7.27, 3.94, 8.82], [0.82, 9.65, 10.73], [6.33, 10.79, 2.71], [7.39, 6.46, 0.17], [7.49, 8.21, 6.86], [5.38, 9.13, 10.65], [3.16, 6.51, 0.11], [9.12, 5.68, 3.71], [1.54, 9.66, 5.31], [6.99, 3.47, 2.6], [10.04, 1.32, 9.19], [5.85, 7.35, 2.78], [9.05, 8.92, 4.01]], "O": [[10.85, 5.07, 2.47], [11.02, 2.98, 10.11], [2.67, 0.54, 5.74], [5.05, 0.33, 4.35], [9.06, 10.49, 8.73], [3.97, 7.92, 9.52], [2.05, 7.92, 1.13], [6.44, 5.63, 9.64], [8.28, 4.48, 7.11], [9.13, 7.51, 8.08], [0.21, 5.53, 8.05], [5.53, 4.3, 7.33], [8.04, 2.03, 9.33], [6.11, 10.96, 9.85], [0.17, 2.36, 1.78], [0.87, 8.47, 8.95], [1.45, 9.15, 3.39], [5.6, 2.55, 1.37], [10.5, 2.05, 7.23], [7.97, 1.4, 6.42], [9.13, 5.47, 10.57], [5.2, 5.95, 4.27], [3.21, 9.03, 6.49], [1.0, 0.42, 9.21], [0.23, 10.72, 6.47], [4.3, 8.52, 3.7], [5.09, 3.18, 4.28], [10.31, 0.26, 0.14], [4.88, 10.17, 1.35], [5.19, 7.26, 0.8], [3.02, 6.4, 7.08], [10.26, 8.41, 11.07], [5.75, 7.02, 6.73], [2.33, 3.13, 7.56], [2.38, 3.09, 3.96], [7.78, 0.04, 1.1], [8.2, 6.79, 5.35], [6.21, 9.78, 7.14], [10.6, 4.95, 5.29], [7.81, 4.11, 4.4], [8.87, 9.57, 5.97], [7.32, 8.39, 10.55], [1.03, 5.62, 10.8], [7.42, 1.41, 3.38], [0.45, 7.97, 6.07], [7.36, 5.77, 2.19], [9.84, 10.77, 3.57], [5.27, 1.32, 7.06], [10.02, 7.44, 3.08], [7.15, 8.92, 3.2], [3.55, 5.04, 9.69], [2.09, 10.76, 0.79], [2.24, 6.17, 4.26], [5.57, 2.86, 9.73], [2.72, 2.6, 10.35], [8.52, 2.93, 1.21], [3.59, 4.97, 1.55], [10.01, 2.32, 4.43]], "Zn": [[3.59, 1.73, 4.44], [2.57, 8.12, 8.13], [9.5, 3.32, 6.09], [9.54, 5.94, 6.96]]}}, "density": {"method": "The volume that VASP's r²SCAN+rVV10 gave after the learned potential's quench.", "known_error": "It was 4% from the measured density (root mean square) in 45 oxide glasses and dense films.", "g_per_cm3": 6.5}, "thermal_conductivity": {"method": "Calculated by the harmonic theory of Allen and Feldman, in r²SCAN+rVV10 without spin, by our plane-wave PAW DFT code. That relaxed the cell's atoms again at its volume, to 0.003 eV/Å, and found its force constants by perturbation theory, at 500 eV and Γ. They were interpolated to 4×4×4 wavevectors, with the long-ranged forces of the Born charges. A mode's diffusivity sums its couplings to the others by the heat flux, and we gave that sum's delta function a Gaussian's standard deviation of 0.96 meV, which is four spacings of the lower half of the modes. The modes have Bose–Einstein statistics, and the structure is frozen at every temperature. Anharmonicity, the long free paths of sound waves, any electrons' heat and a film's interfaces are left out.", "known_error": "It usually reads low, and it failed its check on films. For about 55 bulk oxide glasses at room temperature, it gave a median 0.8 of the measured value, and 0.65 to 1.1 for eight in ten. About a quarter of those were measured as diffusivities, which we multiplied by our own heat capacities. For 19 oxide and nitride films the median was 0.8 too, but that range was 0.5 to 1.6, and it predicted the changes between one laboratory's films no better than assuming none. In–Zn and In–Ga–Zn oxides read 0.45 to 0.75, and no oxide of Hf or Zr could be checked. Other temperatures are nearly unchecked, and the cold values can be much lower still, as Si₃N₄'s was at 100 K.", "at_300_k_w_per_m_k": 0.743, "along_x_y_and_z_at_300_k_w_per_m_k": [0.78, 0.758, 0.689], "by_temperature_w_per_m_k": {"100 K": 0.426, "150 K": 0.553, "200 K": 0.641, "250 K": 0.701, "300 K": 0.743, "400 K": 0.792, "500 K": 0.818, "600 K": 0.833}}, "dielectric_response": {"method": "Perturbation theory in r²SCAN+rVV10 by our DFT code, on a shifted 2×2×2 mesh, with the ions' part from the harmonic modes at Γ. One soft mode can dominate that part in a cell.", "known_error": "These weren't themselves checked against measurements. In 356 oxide cells both constants were a median 2% above those of a method in VASP, whose static constant erred by about 25% against measured oxides. That one was 1.6 to 1.8 times too high for five of nine films with much La or Zr, and only 0.4 to 0.6 of the four highest measured constants, those of Nb₂O₅, SrTa₂O₆, LaLuO₃ and a bismuth borate.", "electronic_dielectric_constant": 4.38, "static_dielectric_constant": 19.0, "mean_born_charges_e": {"In": 3.2, "O": -2.13, "Zn": 2.16}}, "notes_on_the_results": {"remarks": ["1 of the 6 melts showed Bragg peaks at first, and ended amorphous only when cooled again, faster."]}, "run_times": ["r²SCAN+rVV10 relaxation, perturbation theory with a field and Allen–Feldman sums in our DFT code (98 atoms): 690 s on 16 vCPUs (AMD EPYC)."]}